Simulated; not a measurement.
{"formula": "ScSb3Te6", "space_group": "R-3m", "property": "refractive index and optical absorption", "method": {"name": "r²SCAN+rVV10 by independent particles, moved to HSE06's gap, without excitons, local fields, phonons or spin–orbit coupling", "program": "dft", "known_error": "In our tests on 54 crystals with direct gaps over 1.2 eV, it missed the refractive index measured below the gap by 3% on average, while Abbe numbers were about a quarter too high, and absorption near the edge was often only half the measured."}, "notes": ["Local fields would lower the index and the absorption most for light polarised perpendicular to its layers. In our tests on four layered semiconductors, that index less the one within the layers was 0.2 to 0.6 too high, so a large birefringence may be half the real one, and a small one many times too small or of the wrong sign. If p, d or f levels of Sb and Te form a band edge, spin–orbit coupling mixes them, which can brighten a weak or forbidden transition, though not one that parity forbids, and can shrink the spread between polarisations.", "The remaining notes are on the crystal's structure and ground state.", "Without spin–orbit coupling, a narrow gap in r²SCAN+rVV10 of a compound of Sb, Te, Hg or Tl can be too wide as well as too narrow."], "caution": "Some of these results are doubtful; see the notes after them.", "structure": {"cell": {"a": 8.486, "c": 31.159}, "sites": [["Sc", "6c", 0, 0, 0.3897], ["Sb", "18h", 0.166, 0.834, 0.9348], ["Te", "3a", 0, 0, 0], ["Te", "6c", 0, 0, 0.2133], ["Te", "9e", 0.5, 0, 0], ["Te", "18h", 0.1575, 0.8425, 0.5524]], "relaxed_in": "r²SCAN+rVV10", "starting_structure": "an ordered model of a disordered alloy, made by putting other elements into a structure from the Materials Project or the Crystallography Open Database and relaxing it with the learned potential PET-OMat"}, "values": {"refractive_index_at_long_wavelengths": 4.64, "electronic_permittivity": 21.5, "refractive_index_at_589_nm": 5.59, "refractive_index_at_589_nm_by_polarisation": {"across c": 5.61, "along c": 5.71}, "birefringence_at_long_wavelengths": 0.444, "birefringence_at_589_nm": 0.099, "abbe_number": null, "onset_of_direct_absorption_at_1_per_μm_eV": 1.3, "onset_above_band_gap_eV": 0.32, "onset_of_direct_absorption_at_10_per_μm_eV": 1.48, "direct_absorption_at_589_nm_per_μm": 62, "efficiency_of_an_ideal_solar_cell_0.5_μm_thick_by_direct_absorption_percent": 24.2}, "ground_state": {"method": "r²SCAN+rVV10", "program": "dft", "energy_above_hull_meV_per_atom": 8, "magnetic_order": "none"}, "notes_on_the_results": {"notes": ["Every transition is moved up by 0.30 eV, which makes the least direct gap 1.10 eV, as in HSE06. The band gap in HSE06 is 0.98 eV, and without phonons nothing is absorbed between the two.", "The transition across r²SCAN+rVV10's least direct gap, at Γ, is weak: its Kane energy 2|p|²/m is 0.18 eV, as a mean over polarisations (0.26 across c and 0.00 along c). That is summed over the 2 transitions within about 0.03 eV of the lowest. The first transition at that point whose mean Kane energy is 1 eV or more lies 0.65 eV higher.", "Some polarisation reaches 1 per μm at 1.25 eV, and at 1.44 eV all of them do, a spread of 0.18 eV. By axis, it is first reached at 1.25 eV across c and 1.44 eV along c.", "Up to 8 eV, the mean ε₂, smoothed, has a peak of 41 at 2.4 eV.", "Light of 589 nm lies above the direct gap, so the index there is the real part of a complex one, which we haven't tested and which can change fast with the wavelength. The mean index doesn't rise from 656 nm to 486, where it is 6.37 and 4.71, so it has no Abbe number.", "Sunlight (AM1.5G) offers 49.3 mA/cm² above the band gap of 0.98 eV, of which a film 500 nm thick on a mirror, with no reflection at its front, absorbs 38.4 by direct transitions. With only the radiative loss of a perfect absorber with that gap, a film's efficiency would be 24.2%.", "Spin–orbit coupling, which is left out, narrows the least direct gap by 0.16 eV, and may move the onsets by as much.", "The onsets share the error of HSE06's gap. In our tests on 27 semiconductors to which it gave under 1 eV, HSE06 missed the measured gap by 0.2 eV on average."]}, "run_times": {"this_property": ["HSE06 single point with band energies (20 atoms, 25 k-points, bands at 4 k-points): 46 s on 32 vCPUs (AMD EPYC).", "r²SCAN+rVV10 single point with independent-particle optics, 2 runs (20 atoms, 108 k-points): 27 s (1 k-point for the optics, 43 empty bands) and 26 min (122 empty bands) on 16 vCPUs (AMD EPYC).", "Together these used 7.4 vCPU-hours."]}}